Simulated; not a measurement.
{"formula": "Th2Al2C3", "space_group": "Pnnm", "property": "Bader charges", "method": {"name": "r²SCAN, with Bader's analysis of the density", "program": "our DFT code", "known_error": "In our tests on over 100 crystals, our DFT code's and VASP's mean charges of an element differed by 0.01 e in the median, and by about 0.3 e at most, in perchlorates, where our DFT code's match a calculation with all the electrons."}, "notes": ["Sites are numbered by element in the order of the structure's list, and are given only where an element's atoms differ by 0.05 e or more.", "A Bader charge is not an oxidation state: in a salt it's usually smaller, and in an alloy it also counts how the atoms share the space.", "Our own script averages the atoms' charges, and gives any maximum of the density on a bond between two like atoms of a non-metal or metalloid to those atoms.", "Electrons between the atoms, as in an electride, count as an atom's unless the density has a maximum there.", "The values leave out spin–orbit coupling."], "caution": "The crystal's structure or ground state is in some doubt; see the notes after the results.", "values": {"mean_charges_e": {"Th": 2.07, "Al": 1.62, "C": -2.46}, "charges_of_unlike_sites_e": {"C1": -2.57, "C2": -2.4}, "mean_basin_volumes_Å3": {"Th": 19.6, "Al": 9.0, "C": 17.8}}, "structure": {"cell": {"a": 5.435, "b": 11.592, "c": 3.51}, "sites": [["Th", "4g", 0.3242, 0.3506, 0], ["Al", "4g", 0.3144, 0.0851, 0], ["C", "2a", 0, 0, 0], ["C", "4g", 0.1682, 0.6878, 0]], "relaxed_in": "r²SCAN", "starting_structure": "a calculated one from the Materials Project"}, "ground_state": {"method": "r²SCAN", "program": "our DFT code", "energy_above_hull_meV_per_atom": 0, "magnetic_order": "none"}, "notes_on_the_results": {"notes": ["The remaining notes are on the crystal's structure and ground state.", "The ground state's bands, in r²SCAN, touch or overlap only slightly, and that functional can close a real gap."]}, "run_times": {"this_property": ["Our DFT code, r²SCAN single point with Bader charges (14 atoms, 420 k-points): 12 s on 16 vCPUs (AMD EPYC)."]}}